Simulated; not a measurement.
{"formula": "In3SbTe2", "space_group": "I4/mmm", "property": "band gap", "method": {"name": "HSE06, without phonons or spin–orbit coupling, but for the values that name the coupling", "program": "dft", "known_error": "In our tests HSE06 closed several narrow gaps, of up to 0.3 eV, and an optical one of 0.75 eV. A zero can also be false where the real crystal has a lower symmetry."}, "notes": ["The calculation keeps the crystal's symmetry, so it could miss a gap that needs orbitals or charges to order, or atoms to pair."], "caution": "The crystal's structure or ground state is in some doubt; see the notes after the results.", "values": {"band_gap_eV": 0.0, "band_gap_with_spin_orbit_eV": 0.0}, "structure": {"cell": {"a": 4.33, "c": 18.442}, "sites": [["In", "2a", 0, 0, 0], ["In", "4e", 0, 0, 0.3382], ["Sb", "2b", 0, 0, 0.5], ["Te", "4e", 0, 0, 0.1707]], "relaxed_in": "r²SCAN+rVV10", "starting_structure": "a calculated one from the Alexandria database"}, "ground_state": {"method": "r²SCAN+rVV10", "program": "dft", "energy_above_hull_meV_per_atom": 51, "band_gap_eV": 0.0, "band_gap_with_spin_orbit_eV": 0.0, "magnetic_order": "none"}, "notes_on_the_results": {"notes": ["When HSE06 is made self-consistent with spin–orbit coupling, there is still no gap.", "The remaining notes are on the crystal's structure and ground state.", "Another structure of this formula, one from the Materials Project in space group Immm, lies 7 meV per atom below the crystal."]}, "run_times": {"this_property": ["HSE06 single point with band energies (6 atoms, 147 k-points, bands at 8 k-points): 28 s on 16 vCPUs (AMD EPYC).", "r²SCAN+SOC single point with band energies (6 atoms, 243 k-points, with a search for the band edges over many further k-points): 12 s on 16 vCPUs (AMD EPYC).", "HSE06+SOC single point with band energies (6 atoms, 147 k-points, bands at 3 k-points): 2.0 min on 32 vCPUs (AMD EPYC).", "r²SCAN single point, 2 runs (6 atoms): 6 s (64 k-points) and 11 s (512 k-points) on 4 vCPUs (AMD EPYC).", "r²SCAN single point with band energies (6 atoms, 243 k-points, bands at 127 k-points): 11 s on 4 vCPUs (AMD EPYC).", "Together these used 77 vCPU-minutes."]}}